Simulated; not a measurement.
{"formula": "ZrRuIrGa", "space_group": "F-43m", "property": "Raman spectrum", "method": {"name": "harmonic modes at Γ, from force constants by perturbation theory in r²SCAN", "program": "The DFT code, with our own scripts for the modes and their symmetries", "known_error": "In our tests on 8 metals, half of 23 measured Raman lines were met within 2.1%, but three were 13 to 15% off."}, "notes": ["The lines' areas aren't calculated.", "The k-points can move a metal's low modes far: in our tests a denser mesh raised one by half in one metal, and made a large imaginary one real in another.", "The values leave out spin–orbit coupling."], "caution": "Some of these results are doubtful; see the notes after them.", "structure": {"cell": {"a": 6.285}, "sites": [["Zr", "4a", 0, 0, 0], ["Ru", "4c", 0.25, 0.25, 0.25], ["Ir", "4d", 0.75, 0.75, 0.75], ["Ga", "4b", 0.5, 0.5, 0.5]], "relaxed_in": "r²SCAN", "starting_structure": "a calculated one from the Open Quantum Materials Database"}, "values": {"lines_allowed_by_symmetry": 3, "strongest_line_cm-1": null, "strongest_line_percent_of_area": null, "strongest_line_efficiency_1e-9_per_cm_per_sr": null, "total_efficiency_1e-9_per_cm_per_sr": null, "lines": [{"frequency_cm-1": 167, "symmetry": "T2", "kinetic_energy_and_motion": "Ga 62%, Ir 36%"}, {"frequency_cm-1": 194, "symmetry": "T2", "kinetic_energy_and_motion": "Ru 51%, Ga 21%, Ir 20%"}, {"frequency_cm-1": 224, "symmetry": "T2", "kinetic_energy_and_motion": "Zr 71%, Ru 26%"}], "optical_modes_by_where_symmetry_allows_them": {"Raman and infrared": "3T2"}}, "ground_state": {"method": "r²SCAN", "program": "dft", "energy_above_hull_meV_per_atom": 0, "magnetic_order": "none"}, "notes_on_the_results": {"notes": ["In r²SCAN the crystal has no gap, so any laser would be in resonance.", "A separate calculation of its harmonic spectrum, by frozen waves, found no imaginary mode at its own wavevectors.", "The remaining notes are on the crystal's structure and ground state.", "The ground state's bands, in r²SCAN, touch or overlap only slightly, and that functional can close a real gap."]}, "run_times": {"this_property": ["r²SCAN DFPT Γ-point phonons with their ground state (4 atoms, 15×15×15 k-mesh): 4.2 min on 16 vCPUs (Intel Xeon)."]}}